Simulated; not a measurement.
{"formula": "Na4Mn3TaS8", "space_group": "R-3m", "property": "electric field gradients and quadrupole couplings", "method": {"name": "r²SCAN", "program": "dft", "known_error": "In our tests on 74 crystals, none a known magnet or with a U, 83 quadrupole couplings lay typically 10% from the measured ones, but small ones can be far off, and in four salts with nearly degenerate d orbitals Fe's Mössbauer splittings were mostly 1.6 to 3 times too large."}, "notes": ["The gradients are for atoms at rest. Vzz is the tensor's principal value of largest size. A coupling is the size of eQVzz/h, for the isotope's tabulated quadrupole moment Q (Stone, IAEA, INDC(NDS)-0833, 2021). A site's number counts its element's sites in the structure's order.", "Spin–orbit coupling is left out, which can move the gradients at and beside Ta. In our tests it moved some heavy elements' by next to nothing, and Bi's in Bi₂Se₃ by over half.", "The remaining notes are on the crystal's structure and ground state.", "Without a U, r²SCAN can turn an insulating sulfide or selenide with moments into a metal, as r²SCAN did GaV₄S₈ in our tests, though most such metals had no gap in HSE06 either.", "r²SCAN can give a metal moments that are too large, or that the real one lacks, and can choose the wrong order."], "caution": "Some of these results are doubtful; see the notes after them.", "values": {"sites": {"Na1": {"Vzz_1e21_V_per_m2": -0.23, "asymmetry": 0.04, "Vzz_axis": "along c", "isotope": "23Na", "quadrupole_coupling_size_MHz": 0.566, "highest_NQR_line_MHz": 0.283}, "Na2": {"Vzz_1e21_V_per_m2": -0.47, "asymmetry": 0.77, "isotope": "23Na", "quadrupole_coupling_size_MHz": 1.19, "highest_NQR_line_MHz": 0.652}, "Mn": {"Vzz_1e21_V_per_m2": 0.99, "asymmetry": 0.69, "isotope": "55Mn", "quadrupole_coupling_size_MHz": 7.87, "highest_NQR_line_MHz": 2.19}, "Ta": {"Vzz_1e21_V_per_m2": -0.38, "asymmetry": 0.56, "isotope": "181Ta", "quadrupole_coupling_size_MHz": 28.9, "highest_NQR_line_MHz": 6.0}, "S1": {"Vzz_1e21_V_per_m2": -2.24, "asymmetry": 0.45, "isotope": "33S", "quadrupole_coupling_size_MHz": 3.76, "highest_NQR_line_MHz": 1.94}, "S2": {"Vzz_1e21_V_per_m2": -1.26, "asymmetry": 0.85, "isotope": "33S", "quadrupole_coupling_size_MHz": 2.11, "highest_NQR_line_MHz": 1.18}}}, "structure": {"cell": {"a": 7.385, "c": 19.463}, "sites": [["Na", "3a", 0, 0, 0], ["Na", "9e", 0.5, 0, 0], ["Mn", "9d", 0.5, 0, 0.5], ["Ta", "3b", 0, 0, 0.5], ["S", "6c", 0, 0, 0.2317], ["S", "18h", 0.1596, 0.8404, 0.5716]], "relaxed_in": "r²SCAN", "starting_structure": "a calculated one from the Alexandria database"}, "ground_state": {"method": "r²SCAN", "program": "dft", "energy_above_hull_meV_per_atom": 29, "magnetic_order": "ferrimagnetic", "kind_of_order_is_decided_in_this_method": false}, "notes_on_the_results": {"notes": ["At Mn, Ta, S1 and S2, a coarser mesh of k-points may change the gradient by up to a quarter, or by 0.04 × 10²¹ V/m² where it is small.", "The gradients are those of the magnetic state, whose order, uneven filling of the orbitals or slight distortion can give a site a gradient or an asymmetry that the structure's symmetry forbids. Where it makes a site's atoms differ, the largest is given. Vzz runs from +0.92 to +0.99 at Mn and from −1.26 to +1.15 at S2. An NQR line leaves out the hyperfine field of that order, which would split it.", "Where the asymmetry is near 1, Vzz's sign and axis say little.", "The remaining notes are on the crystal's structure and ground state.", "The magnetic order is undecided, since the lowest states are too close to rank with confidence."]}, "run_times": {"this_property": ["r²SCAN single point with electric field gradients, 2 runs (16 atoms, spin-polarised): 87 s (7×7×7 k-mesh) and 2.1 min (9×9×9 k-mesh) on 16 vCPUs (Intel Xeon)."]}}